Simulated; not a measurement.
{"formula": "Y2MgFe2", "space_group": "P4/mbm", "property": "relaxed structure and formation energy", "method": {"name": "r²SCAN", "program": "dft", "known_error": "On magnetic metals in our tests, it missed measured formation enthalpies by 0.08 eV per atom and volumes by 2% on average. Its competing phases and elements may have used any of our builds. Put on one zero, their energies agreed within 0.13 meV per atom in nine of ten, but about one magnetic run in fifty ended in another state."}, "notes": ["A learned potential took the relaxation's first steps, and DFT finished it. No distortion of lower symmetry was looked for, except any that an order of spins or orbitals brings, so the crystal may be unstable against one.", "The hull is built from a list of measured and predicted phases of these elements, in the same method. Most of those were relaxed by a learned potential and then loosely by DFT, which in a few left the potential's cell as it was.", "In our tests the cohesive energies of 22 transition metals missed by 0.4 eV per atom on average, and a compound carries its elements' errors in proportion.", "The states at the Fermi level are averaged over about 0.1 eV.", "The formation energy is relative to hcp Y (ferromagnetic in r²SCAN, unlike the real metal; the moments lower that metal by about 40 meV per Y atom), hcp Mg and ferromagnetic bcc Fe.", "Our list of phases has no other structure of this formula, so none was compared.", "r²SCAN puts the magnetic metals Cr, Fe and Co too low in energy beside many of their compounds, so one that has been made can seem unstable, most of all where that element is among its competing phases. In our tests, the formation energies of CoSb, Co₂P, Zr₂Co, HfCo₂, FeGe, FeSi and Cr₃Si lay about 0.1 to 0.2 eV per atom above measured ones, but those of Pt's alloys with Cr or Fe (CrPt₃, FePt, FePt₃ and Fe₃Pt) lay about as far below.", "r²SCAN can give a metal moments that are too large, or that the real one lacks, and can choose the wrong order."], "values": {"formation_energy_eV_per_atom": 0.061, "energy_above_hull_meV_per_atom": 114, "cohesive_energy_eV_per_atom": 3.8, "band_gap_eV": 0.0, "states_at_fermi_level_per_eV_per_atom": 0.56, "unenhanced_sommerfeld_coefficient_mJ_per_K2_per_mol_of_atoms": 1.31, "density_g_per_cm3": 4.76, "volume_Å3_per_atom": 21.91, "magnetic_order": "ferromagnetic", "kind_of_order_is_decided_in_this_method": true, "net_moment_μB_per_formula_unit": 3.71, "dimensions_of_bonding": 3, "is_polar": false, "nearest_neighbours_Å": {"Fe–Fe": 2.36, "Y–Fe": 2.95, "Mg–Fe": 2.99}, "neighbours": {"Y": "6 Fe (4 at 2.95 and 2 at 3.00 Å), 4 Mg at 3.39 Å and 1 Y at 3.65 Å", "Mg": "4 Fe at 2.99 Å and 8 Y at 3.39 Å [distorted cuboctahedron]", "Fe": "1 Fe at 2.36 Å, 6 Y (4 at 2.95 and 2 at 3.00 Å) and 2 Mg at 2.99 Å"}, "shortest_distances_of_other_pairs_Å": {"Mg–Mg": 3.98}, "lowest_mixture_of_other_formulas": [{"formula": "Y6Fe23", "space_group": "Fm-3m", "share_of_atoms": 0.504, "formation_energy_eV_per_atom": -0.017, "structure_is_from": "the Materials Project"}, {"formula": "YMg", "space_group": "Pm-3m", "share_of_atoms": 0.4, "formation_energy_eV_per_atom": -0.112, "structure_is_from": "the Materials Project"}, {"formula": "Y", "share_of_atoms": 0.096}], "energy_above_that_mixture_meV_per_atom": 114}, "structure": {"cell": {"a": 7.419, "c": 3.981}, "sites": [["Y", "4g", 0.1741, 0.6741, 0], ["Mg", "2b", 0, 0, 0.5], ["Fe", "4h", 0.3875, 0.8875, 0.5]], "relaxed_in": "r²SCAN", "before_relaxation": {"source": "a calculated one from the Alexandria database", "space_group": "P4/mbm", "cell": {"a": 7.256, "c": 4.023}, "sites": [["Y", "4g", 0.1774, 0.6774, 0], ["Mg", "2b", 0, 0, 0.5], ["Fe", "4h", 0.3907, 0.8907, 0.5]]}}, "notes_on_the_results": {"notes": ["The relaxed crystal is itself among the listed phases, one built by analogy with a form of Y₂MgNi₂."]}, "run_times": {"relaxation_and_ground_state": ["The learned potential PET-OMat, first guess at the structure, which DFT may not use (10 atoms): 10 s on 4 vCPUs (AMD EPYC).", "r²SCAN single point, 8 runs (10 atoms): from 14 s (160 k-points, light settings) to 48 s (160 k-points, spin-polarised, light settings) on 4 vCPUs (Intel Xeon), summing to 3.5 min.", "r²SCAN single point, 10 runs (spin-polarised): from 10 s to 68 s (both of those: 20 atoms, 96 k-points, light settings) on 16 vCPUs, summing to 4.4 min.", "r²SCAN relaxation, 4 runs (spin-polarised): from 20 s (10 atoms, 225 k-points, 6 steps) to 42 s (20 atoms, 90 k-points, 6 steps) on 16 vCPUs (Intel Xeon), summing to 1.9 min.", "r²SCAN single point with band energies (10 atoms, 400 k-points, bands at 128 k-points, spin-polarised): 26 s on 16 vCPUs (Intel Xeon).", "Together these used 2.0 vCPU-hours."]}}